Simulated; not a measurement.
{"series": "A free film of wurtzite (P6₃mc) ZnO with (0001) faces, 10 layers of cations thick, in a 2×2 cell, at its crystal's own lattice", "what_changes": "what cancels the polarisation's bound charge", "about": "These values are gathered from the members' own records, and the series may have further members that aren't given here. A pair of members is compared in the methods that have both. The methods disagree on it if two put it in opposite orders, each by more than any stated margin, and it's otherwise too close to tell if one is within that margin. Signs are counted likewise. A percentage is null where the mean size is within the margin. Agreement between methods doesn't show that they're right.", "quantities": [{"quantity": "the film's gap, in eV", "methods_and_checks": [{"for": ["1 × (O²⁻ added on the polarisation's positive face and O²⁻ taken off on its negative one)"], "about": "Single points, in VASP unless another code is named, on r²SCAN+rVV10 structures that the learned potential PET-MAD searched, at 0 K with static nuclei. One-shot HSE06 is HSE06's energy and levels on r²SCAN+rVV10's orbitals, without self-consistency. The crystals' ionisation energies in HSE06, one-shot or self-consistent, against 9 from photoemission on oxides and GaN: 7% off on average (our mark is 10%), and 3 are too large in size; the changes between them are 71% off (mark 50%), and 24 of 27 go the right way. This missed our marks. A search with twice the effort, from another seed, found a lower form, by over 0.02 J/m², in 3 of 34 films with an ending or moved ions that keep their phase. The largest gain was 0.09 J/m², or 8% of their mean surface energy. The records give the forms so found, but a film with no such start may have missed as much. One-shot gaps are wider than self-consistent ones by 10% in TiO2, 32% in CeO2, and within 5% of them in our other compounds that had both."}, {"for": ["2 × (F⁻ added on the polarisation's positive face and H⁺ added on its negative one)", "2 × (OH⁻ added on the polarisation's positive face and H⁺ added on its negative one)"], "about": "Single points, in VASP unless another code is named, on r²SCAN+rVV10 structures that the learned potential PET-MAD searched, at 0 K with static nuclei. One-shot HSE06 is HSE06's energy and levels on r²SCAN+rVV10's orbitals, without self-consistency. The crystals' ionisation energies in HSE06, one-shot or self-consistent, against 9 from photoemission on oxides and GaN: 7% off on average (our mark is 10%), and 3 are too large in size; the changes between them are 71% off (mark 50%), and 24 of 27 go the right way. This missed our marks. A search with twice the effort, from another seed, found a lower form, by over 0.02 J/m², in 3 of 34 films with an ending or moved ions that keep their phase. The largest gain was 0.09 J/m², or 8% of their mean surface energy. The records give the forms so found, but a film with no such start may have missed as much. With hydrogen on the faces, the levels depend on which of several nearly tied arrangements is lowest. In 33 of our first 94 watered films with several forms, those within 0.1 eV of each other differed by over 0.5 eV in the vacuum's step, and by up to 1.9 eV, or 30% of an ionisation energy. One-shot gaps are wider than self-consistent ones by 10% in TiO2, 32% in CeO2, and within 5% of them in our other compounds that had both."}], "members": [{"member": "1 × (O²⁻ added on the polarisation's positive face and O²⁻ taken off on its negative one)", "note": "The relaxation of the film didn't fully settle, and a force of 0.04 eV/Å is left. The gap of the film is closed in r²SCAN+rVV10, so electrons may have moved between its faces or into empty states. Its k-mesh is then too coarse, so its energies and the vacuum's step are unsure, and no band edge is given."}, {"member": "2 × (F⁻ added on the polarisation's positive face and H⁺ added on its negative one)", "r²SCAN+rVV10": 0.92, "one-shot HSE06": 2.26}, {"member": "2 × (OH⁻ added on the polarisation's positive face and H⁺ added on its negative one)", "r²SCAN+rVV10": 0.91, "one-shot HSE06": 2.24}], "agreement": {"margin": 0.05, "one-shot HSE06 against r²SCAN+rVV10": {"on_each_member's_sign": {"agree": 2, "disagree": 0}, "on_each_pair's_order": {"agree": 0, "disagree": 0, "too_close_to_tell": 1}, "mean_difference": 1.33, "mean_absolute_difference_as_percent_of_the_mean_size": 145.9, "mean_absolute_difference_in_changes_between_members_as_percent_of_their_mean_size": null}}}, {"quantity": "the crystal's ionisation energy through the film's faces, as their mean, in eV", "methods_and_checks": [{"for": ["1 × (O²⁻ added on the polarisation's positive face and O²⁻ taken off on its negative one)"], "about": "Single points, in VASP unless another code is named, on r²SCAN+rVV10 structures that the learned potential PET-MAD searched, at 0 K with static nuclei. One-shot HSE06 is HSE06's energy and levels on r²SCAN+rVV10's orbitals, without self-consistency. The crystals' ionisation energies in HSE06, one-shot or self-consistent, against 9 from photoemission on oxides and GaN: 7% off on average (our mark is 10%), and 3 are too large in size; the changes between them are 71% off (mark 50%), and 24 of 27 go the right way. This missed our marks. A search with twice the effort, from another seed, found a lower form, by over 0.02 J/m², in 3 of 34 films with an ending or moved ions that keep their phase. The largest gain was 0.09 J/m², or 8% of their mean surface energy. The records give the forms so found, but a film with no such start may have missed as much. One-shot gaps are wider than self-consistent ones by 10% in TiO2, 32% in CeO2, and within 5% of them in our other compounds that had both."}, {"for": ["2 × (F⁻ added on the polarisation's positive face and H⁺ added on its negative one)", "2 × (OH⁻ added on the polarisation's positive face and H⁺ added on its negative one)"], "about": "Single points, in VASP unless another code is named, on r²SCAN+rVV10 structures that the learned potential PET-MAD searched, at 0 K with static nuclei. One-shot HSE06 is HSE06's energy and levels on r²SCAN+rVV10's orbitals, without self-consistency. The crystals' ionisation energies in HSE06, one-shot or self-consistent, against 9 from photoemission on oxides and GaN: 7% off on average (our mark is 10%), and 3 are too large in size; the changes between them are 71% off (mark 50%), and 24 of 27 go the right way. This missed our marks. A search with twice the effort, from another seed, found a lower form, by over 0.02 J/m², in 3 of 34 films with an ending or moved ions that keep their phase. The largest gain was 0.09 J/m², or 8% of their mean surface energy. The records give the forms so found, but a film with no such start may have missed as much. With hydrogen on the faces, the levels depend on which of several nearly tied arrangements is lowest. In 33 of our first 94 watered films with several forms, those within 0.1 eV of each other differed by over 0.5 eV in the vacuum's step, and by up to 1.9 eV, or 30% of an ionisation energy. One-shot gaps are wider than self-consistent ones by 10% in TiO2, 32% in CeO2, and within 5% of them in our other compounds that had both."}], "members": [{"member": "1 × (O²⁻ added on the polarisation's positive face and O²⁻ taken off on its negative one)", "note": "The relaxation of the film didn't fully settle, and a force of 0.04 eV/Å is left. The gap of the film is closed in r²SCAN+rVV10, so electrons may have moved between its faces or into empty states. Its k-mesh is then too coarse, so its energies and the vacuum's step are unsure, and no band edge is given."}, {"member": "2 × (F⁻ added on the polarisation's positive face and H⁺ added on its negative one)", "r²SCAN+rVV10": 5.9, "one-shot HSE06": 6.96}, {"member": "2 × (OH⁻ added on the polarisation's positive face and H⁺ added on its negative one)", "r²SCAN+rVV10": 4.58, "one-shot HSE06": 5.64}], "agreement": {"margin": 0.05, "one-shot HSE06 against r²SCAN+rVV10": {"on_each_member's_sign": {"agree": 2, "disagree": 0}, "on_each_pair's_order": {"agree": 1, "disagree": 0}, "mean_difference": 1.06, "mean_absolute_difference_as_percent_of_the_mean_size": 20.2, "mean_absolute_difference_in_changes_between_members_as_percent_of_their_mean_size": 0.0}}}, {"quantity": "the mean surface stress, in N/m", "methods_and_checks": ["Single points, in VASP unless another code is named, on r²SCAN+rVV10 structures that the learned potential PET-MAD searched, at 0 K with static nuclei. One-shot HSE06 is HSE06's energy and levels on r²SCAN+rVV10's orbitals, without self-consistency. It hasn't been checked against measurements. A search with twice the effort, from another seed, found a lower form, by over 0.02 J/m², in 3 of 34 films with an ending or moved ions that keep their phase. The largest gain was 0.09 J/m², or 8% of their mean surface energy. The records give the forms so found, but a film with no such start may have missed as much."], "members": [{"member": "1 × (O²⁻ added on the polarisation's positive face and O²⁻ taken off on its negative one)", "note": "The relaxation of the film didn't fully settle, and a force of 0.04 eV/Å is left. The gap of the film is closed in r²SCAN+rVV10, so electrons may have moved between its faces or into empty states. Its k-mesh is then too coarse, so its energies and the vacuum's step are unsure, and no band edge is given.", "r²SCAN+rVV10": 0.47}, {"member": "2 × (F⁻ added on the polarisation's positive face and H⁺ added on its negative one)", "r²SCAN+rVV10": 1.33}, {"member": "2 × (OH⁻ added on the polarisation's positive face and H⁺ added on its negative one)", "r²SCAN+rVV10": 1.28}]}, {"quantity": "the vacuum's level beside the polarisation's negative face, over that beside its positive one, in eV", "methods_and_checks": [{"for": ["1 × (O²⁻ added on the polarisation's positive face and O²⁻ taken off on its negative one)"], "about": "Single points, in VASP unless another code is named, on r²SCAN+rVV10 structures that the learned potential PET-MAD searched, at 0 K with static nuclei. One-shot HSE06 is HSE06's energy and levels on r²SCAN+rVV10's orbitals, without self-consistency. It hasn't been checked against measurements. A search with twice the effort, from another seed, found a lower form, by over 0.02 J/m², in 3 of 34 films with an ending or moved ions that keep their phase. The largest gain was 0.09 J/m², or 8% of their mean surface energy. The records give the forms so found, but a film with no such start may have missed as much."}, {"for": ["2 × (F⁻ added on the polarisation's positive face and H⁺ added on its negative one)", "2 × (OH⁻ added on the polarisation's positive face and H⁺ added on its negative one)"], "about": "Single points, in VASP unless another code is named, on r²SCAN+rVV10 structures that the learned potential PET-MAD searched, at 0 K with static nuclei. One-shot HSE06 is HSE06's energy and levels on r²SCAN+rVV10's orbitals, without self-consistency. It hasn't been checked against measurements. A search with twice the effort, from another seed, found a lower form, by over 0.02 J/m², in 3 of 34 films with an ending or moved ions that keep their phase. The largest gain was 0.09 J/m², or 8% of their mean surface energy. The records give the forms so found, but a film with no such start may have missed as much. With hydrogen on the faces, the levels depend on which of several nearly tied arrangements is lowest. In 33 of our first 94 watered films with several forms, those within 0.1 eV of each other differed by over 0.5 eV in the vacuum's step, and by up to 1.9 eV, or 30% of an ionisation energy."}], "members": [{"member": "1 × (O²⁻ added on the polarisation's positive face and O²⁻ taken off on its negative one)", "note": "The relaxation of the film didn't fully settle, and a force of 0.04 eV/Å is left. The gap of the film is closed in r²SCAN+rVV10, so electrons may have moved between its faces or into empty states. Its k-mesh is then too coarse, so its energies and the vacuum's step are unsure, and no band edge is given.", "r²SCAN+rVV10": -0.26, "r²SCAN": -0.32, "PBEsol": 0.02, "LDA": 0.06}, {"member": "2 × (F⁻ added on the polarisation's positive face and H⁺ added on its negative one)", "r²SCAN+rVV10": -2.48, "r²SCAN": -2.5, "PBEsol": -2.47, "LDA": -2.52}, {"member": "2 × (OH⁻ added on the polarisation's positive face and H⁺ added on its negative one)", "r²SCAN+rVV10": 0.07, "r²SCAN": 0.06, "PBEsol": 0.05, "LDA": 0.09}], "agreement": {"margin": 0.05, "all methods": {"on_each_member's_sign": {"agree": 1, "disagree": 1, "too_close_to_tell": 1}, "on_each_pair's_order": {"agree": 2, "disagree": 0, "too_close_to_tell": 1}}, "r²SCAN against r²SCAN+rVV10": {"on_each_member's_sign": {"agree": 3, "disagree": 0}, "on_each_pair's_order": {"agree": 3, "disagree": 0}, "mean_difference": -0.03, "mean_absolute_difference_as_percent_of_the_mean_size": 3.2, "mean_absolute_difference_in_changes_between_members_as_percent_of_their_mean_size": 2.0}, "PBEsol against r²SCAN+rVV10": {"on_each_member's_sign": {"agree": 1, "disagree": 0, "too_close_to_tell": 2}, "on_each_pair's_order": {"agree": 2, "disagree": 0, "too_close_to_tell": 1}, "mean_difference": 0.09, "mean_absolute_difference_as_percent_of_the_mean_size": 11.0, "mean_absolute_difference_in_changes_between_members_as_percent_of_their_mean_size": 11.8}, "LDA against r²SCAN+rVV10": {"on_each_member's_sign": {"agree": 2, "disagree": 1}, "on_each_pair's_order": {"agree": 2, "disagree": 0, "too_close_to_tell": 1}, "mean_difference": 0.1, "mean_absolute_difference_as_percent_of_the_mean_size": 13.5, "mean_absolute_difference_in_changes_between_members_as_percent_of_their_mean_size": 14.1}}}, {"quantity": "the polar shift in the film's middle, as a percentage of the crystal's", "methods_and_checks": [{"for": ["1 × (O²⁻ added on the polarisation's positive face and O²⁻ taken off on its negative one)"], "about": "Single points, in VASP unless another code is named, on r²SCAN+rVV10 structures that the learned potential PET-MAD searched, at 0 K with static nuclei. One-shot HSE06 is HSE06's energy and levels on r²SCAN+rVV10's orbitals, without self-consistency. It hasn't been checked against measurements. A search with twice the effort, from another seed, found a lower form, by over 0.02 J/m², in 3 of 34 films with an ending or moved ions that keep their phase. The largest gain was 0.09 J/m², or 8% of their mean surface energy. The records give the forms so found, but a film with no such start may have missed as much."}, {"for": ["2 × (F⁻ added on the polarisation's positive face and H⁺ added on its negative one)", "2 × (OH⁻ added on the polarisation's positive face and H⁺ added on its negative one)"], "about": "Single points, in VASP unless another code is named, on r²SCAN+rVV10 structures that the learned potential PET-MAD searched, at 0 K with static nuclei. One-shot HSE06 is HSE06's energy and levels on r²SCAN+rVV10's orbitals, without self-consistency. It hasn't been checked against measurements. A search with twice the effort, from another seed, found a lower form, by over 0.02 J/m², in 3 of 34 films with an ending or moved ions that keep their phase. The largest gain was 0.09 J/m², or 8% of their mean surface energy. The records give the forms so found, but a film with no such start may have missed as much. With hydrogen on the faces, the levels depend on which of several nearly tied arrangements is lowest. In 33 of our first 94 watered films with several forms, those within 0.1 eV of each other differed by over 0.5 eV in the vacuum's step, and by up to 1.9 eV, or 30% of an ionisation energy."}], "members": [{"member": "1 × (O²⁻ added on the polarisation's positive face and O²⁻ taken off on its negative one)", "note": "The relaxation of the film didn't fully settle, and a force of 0.04 eV/Å is left. The gap of the film is closed in r²SCAN+rVV10, so electrons may have moved between its faces or into empty states. Its k-mesh is then too coarse, so its energies and the vacuum's step are unsure, and no band edge is given.", "r²SCAN+rVV10": 102.0}, {"member": "2 × (F⁻ added on the polarisation's positive face and H⁺ added on its negative one)", "r²SCAN+rVV10": 103.0}, {"member": "2 × (OH⁻ added on the polarisation's positive face and H⁺ added on its negative one)", "r²SCAN+rVV10": 103.0}]}]}